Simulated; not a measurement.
{"formula": "Mn4AuZnN2", "space_group": "Amm2", "property": "magnetocrystalline anisotropy and orbital moments", "method": {"name": "r²SCAN with spin–orbit coupling, in the projected form, by second variation, summed by tetrahedra, without the spins' canting", "program": "dft", "known_error": "On 20 ferromagnetic metals in our tests, given their measured structures and orders, it had the measured easy direction for 16 and the anisotropy constant within a factor of two for 10, but another order can reverse its sign. r²SCAN has no unique form for spins that can tilt. On 60 random magnets with small cells, in the DFT code but with smearing, older PAW data and coarser k-meshes, the spin–orbit part in its multicollinear form, which we trust less, differed from the projected form's by a median of 21%, and had the other sign for 6."}, "notes": ["The remaining notes are on the crystal's structure and ground state.", "r²SCAN can give a metal moments that are too large, or that the real one lacks, and can choose the wrong order.", "r²SCAN's large moments on Mn made several metals' volumes over 5% too large in our tests."], "caution": "Some of these results are doubtful; see the notes after them.", "values": {"anisotropy_constant_MJ_per_m3": 1.85, "anisotropy_energy_meV_per_magnetic_atom": 0.28, "easy_axis": "b", "hard_axis": "a", "direction_is_clear_of_the_k_point_error": true, "orbital_moments_μB": {"spins along b": {"Mn2": -0.001, "Mn1": -0.01}, "spins along c": {"Mn2": 0.004, "Mn1": -0.008}}}, "structure": {"cell": {"a": 13.317, "b": 3.02, "c": 4.915}, "sites": [["Mn", "4c", 0.1684, 0, 0], ["Mn", "4c", 0.3404, 0, 0.3298], ["Au", "2a", 0, 0, 0.3381], ["Zn", "2b", 0.5, 0, 0.9848], ["N", "4c", 0.2542, 0, 0.6612]], "relaxed_in": "r²SCAN", "starting_structure": "a calculated one from the Open Quantum Materials Database"}, "ground_state": {"method": "r²SCAN", "program": "dft", "energy_above_hull_meV_per_atom": 64, "magnetic_order": "antiferromagnetic"}, "notes_on_the_results": {"notes": ["In the calculated order, spins are opposed in all of the Mn1–Mn2 pairs at 2.81 Å and in none at 2.87 Å. An element's sites are numbered as they come in the structure. The real crystal's pattern can be another.", "Spin–orbit coupling is added to the collinear state by second variation. In r²SCAN the spin moments within atomic spheres are Mn2 ±3.16, Mn1 ±3.33, Zn ±0.05 μB.", "The easiest direction is b. Spins along c cost 0.285 meV per magnetic atom more, and along a, the hardest, 0.312. The barrier between the first two is K = 1.85 MJ/m³, to within about 0.10 from the k-points and how they are summed.", "In meV per magnetic atom, the energy along c less that along b is made of +0.129 from spin–orbit coupling in second variation with smearing, −0.005 from removing the smearing and +0.160 from the dipolar fields between the atoms (without a sample's shape). Half the change in each element's spin–orbit energy is Mn +0.005, Au +0.125, Zn +0.007, N −0.003. That splits what two elements cause together equally between them, and would add up to the first part if second order were exact.", "Orbital moments are means over a site's atoms, projected on orthogonalised (Löwdin) atomic orbitals, in second variation, and positive where parallel to the atom's spin.", "The dipolar part is summed over the spin density of the run without spin–orbit coupling. It leaves out each atom's field on itself, taking an atom to be all the points that lie nearest to it. With touching spheres as the atoms, it would be +0.156 meV per magnetic atom, in place of +0.160.", "In its projected form, r²SCAN sees the spin density only along the direction that is being tested, so a tilt of the spins away from that direction has no exchange field. Symmetry lets the spins cant when they lie along some of these directions. The projected form leaves out the energy of that canting, which can exceed the whole anisotropy, and reverse its sign.", "The finest k-mesh has 1,600 points. The directions' energies are summed on it by tetrahedra, which have no smearing but converge more slowly with the k-mesh. The density, the spin and orbital moments and the elements' shares have a Gaussian smearing of 0.1 eV. The PAW data and the cutoff, of 561 eV, are the defaults of the DFT code.", "The anisotropy is for 0 K, and includes the dipolar energy. We haven't tested the orbital moments against measurements. The anisotropy belongs to the distorted crystal, and can be quite different in space group P-6m2, with which the relaxation began.", "The remaining notes are on the crystal's structure and ground state.", "The crystal's relaxation began in space group P-6m2 with 8 atoms in the primitive cell, and didn't keep that symmetry."]}, "run_times": {"this_property": ["r²SCAN single point (16 atoms, 200 k-points, spin-polarised): 32 s on 8 vCPUs (Intel Xeon).", "NumPy and SciPy, dipolar sum over the spin density: 4 s on 8 vCPUs (Intel Xeon).", "r²SCAN single point with force-theorem magnetic anisotropy, continued from the converged state (16 atoms, 200 k-points, 1,600-point k-mesh for the non-self-consistent bands, spin-polarised): 18 min on 8 vCPUs (Intel Xeon).", "Together these used 2.4 vCPU-hours."]}}